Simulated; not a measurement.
{"material": "amorphous SiO₂/largely crystalline HfO₂ with an oxide layer of 75% Al and 25% V", "family": "dipole layers between amorphous silica and largely crystalline hafnia", "design": {"dopant": "V", "codopant": "Al", "share": 75}, "added_cations_1e14_per_cm2": {"Al": 5.44, "V": 1.81}, "method": "Learned potentials made this structure. NEP89 quenched the two films, and PET-MAD relaxed them, and then, with every mass set to 25 u, melted the middle of the stack at 5000 K, held it at 3200 K for 4.5 ps, cooled it to 1400 K in 9 ps and then to 100 K, and relaxed it. r²SCAN at 500 eV (PAW, Γ point, dipole correction) then relaxed it for up to 12 steps, towards 0.12 eV/Å. Atoms tagged 0 stayed where the potentials put them, and those tagged 2 moved as one body. The undoped stacks' and crystalline oxides' values were calculated beforehand in the DFT code, with the same PAW files. A threshold shift is the vacuum step of a blank, which is the same stack with a layer of HfO₂, less this stack's.", "check_against_measurements": "This method missed its check: for six elements, differences between mean shifts were 0.32 V off, where 0.25 was allowed and predicting no change gives 0.44. That supports a large change's direction, and not its size. The other quantities are unchecked. Measured with Al alone, in other stacks: +40 mV for each 10¹⁴/cm² (Suarez-Segovia et al., IEEE Electron Device Letters), and +0.12 V for 0.56 nm of its oxide (Zheng et al., IEEE Transactions on Electron Devices, 2022). No measured shift was compared for V.", "limits": "There is no silicon channel, gate metal or fixed charge, and the layer was put at the interface by hand. The potentials have no explicit long-range electrostatics. PET-MAD's energies favour large dipoles more than r²SCAN's do, so it probably exaggerates differences between layers. The slab's free faces can set its gap. The melt's height is fixed by an assumed volume for each oxide, which the added thickness mostly repeats.", "note": "This is one small glass. Its step scatters from glass to glass by 0.6 to 1.2 V, depending on the layer, so only the mean of many is a prediction. A state's shares are as the DFT code divides it among the atoms, and another division would give other shares.", "zero_of_the_shifts": "The blank only adds HfO₂ to HfO₂, which should shift nothing, yet its vacuum step lies 0.26 ± 0.05 V from that of the stack with no layer, for an unknown cause. So the zero of these shifts is unsure by about that much, and those from the blank were mostly more negative than the measured ones.", "threshold_shift_of_all_cells_V": {"mean": 0.284, "standard_error": 0.077, "cells": 127, "mean_from_the_stack_with_no_layer": 0.555}, "r2SCAN": {"vacuum_step_hafnia_less_silica_eV": -2.36, "slab_gap_eV": 1.443, "highest_filled_state_shares": {"O": 0.94, "Si": 0.01, "Hf": 0.03, "Al": 0.02, "V": 0.0}, "lowest_empty_state_shares": {"O": 0.2, "Si": 0.0, "Hf": 0.03, "Al": 0.0, "V": 0.77}, "threshold_shift_V": 1.021, "largest_force_left_eV_per_angstrom": 0.087, "dopants": {"Al": {"effective_coordination_number": 4.34, "oxygen_bond_angstrom": 1.802, "share_of_its_oxygens_on_Si": 0.12, "share_of_its_oxygens_on_Hf": 0.92}, "V": {"effective_coordination_number": 3.32, "oxygen_bond_angstrom": 1.724, "share_of_its_oxygens_on_Si": 0.12, "share_of_its_oxygens_on_Hf": 0.88}}, "Si_O_Si_bridges": 45, "oxygens_on_one_Si": 6, "O_O_bonds": 0}, "structure_from_the_learned_potentials": {"cell_angstrom": [10.5, 10.5, 29.0], "elements": "O Si O O O O Si O O O Si O O O Si O O Si O Si O Si O O O Si O Si Si O Si Si O O O O Si O O O O O Si O O O O O Si Si Si Si O O O O O O O O Si O O Si Si Si O O Si O Si O Hf O O O Hf Hf Hf O O O Hf Hf O O O Hf Hf O O Hf O O O O Hf O O Hf Hf Hf O O O O O O Hf O Hf O O O O O Hf O Hf Hf O Hf O Hf O O O O O O Hf O Hf O O O O O Hf Hf O O O O Al O O O O O V Al O O O Al O O O O O Al V Al Al O", "tags": "1010111101100101101110101000101111011100001000010010101001000001011011002222222111221221121211111221122211222111212121212121212122112212121112111111111111111111111111", "positions_angstrom": [[6.37, 2.123, 13.262], [9.276, 6.598, 8.847], [1.141, 10.316, 10.256], [2.996, 5.014, 5.13], [8.511, 3.458, 13.037], [8.753, 8.466, 12.102], [9.734, 4.43, 12.65], [9.439, 1.321, 10.012], [1.563, 6.036, 6.861], [8.722, 6.411, 10.326], [0.139, 0.875, 10.986], [9.256, 2.443, 7.415], [2.486, 1.594, 8.854], [4.428, 0.18, 13.869], [8.118, 1.306, 7.304], [7.472, 0.137, 11.257], [4.122, 6.162, 11.894], [5.619, 5.34, 8.401], [3.303, 0.454, 11.429], [2.688, 0.293, 9.906], [0.459, 3.852, 13.568], [3.418, 9.474, 7.384], [2.991, 4.138, 13.121], [8.483, 7.932, 8.329], [0.472, 9.043, 17.203], [4.455, 5.193, 5.833], [5.246, 6.572, 5.471], [1.819, 4.564, 6.198], [3.017, 0.218, 13.06], [4.248, 5.209, 7.491], [1.917, 3.188, 13.86], [0.903, 3.677, 10.323], [1.725, 6.49, 12.714], [10.099, 4.281, 11.073], [0.328, 7.123, 8.794], [6.704, 6.909, 11.815], [8.408, 10.001, 12.434], [2.15, 4.657, 10.719], [0.644, 3.569, 8.702], [4.739, 2.2, 7.547], [10.146, 8.079, 6.419], [4.772, 8.794, 6.808], [8.341, 6.939, 11.803], [6.522, 4.073, 7.882], [7.016, 1.912, 6.27], [3.622, 9.763, 8.987], [6.17, 6.789, 7.929], [7.268, 2.725, 10.844], [5.922, 2.996, 6.791], [5.887, 7.631, 6.556], [7.834, 1.352, 10.227], [8.675, 8.676, 6.903], [9.858, 0.306, 12.33], [8.685, 10.321, 6.952], [1.058, 2.231, 11.114], [0.257, 4.085, 6.094], [2.465, 3.141, 6.719], [9.159, 5.943, 12.796], [2.119, 8.528, 7.237], [7.323, 1.287, 8.718], [10.026, 3.853, 7.548], [3.101, 0.407, 6.651], [5.366, 3.873, 5.531], [5.622, 5.748, 11.515], [0.922, 7.451, 7.3], [7.063, 3.219, 12.371], [6.107, 4.499, 12.389], [9.201, 5.213, 7.948], [2.701, 5.401, 12.093], [5.531, 5.296, 9.973], [3.167, 1.871, 7.399], [7.318, 8.254, 6.065], [9.682, 2.428, 22.34], [8.327, 9.432, 23.801], [3.076, 5.927, 23.811], [8.327, 5.927, 23.802], [9.695, 5.926, 22.334], [7.025, 4.175, 23.44], [9.695, 9.429, 22.332], [10.084, 2.748, 16.641], [6.132, 7.547, 18.465], [9.389, 9.225, 20.214], [1.78, 7.677, 23.441], [7.032, 7.678, 23.432], [9.45, 5.822, 20.248], [8.268, 0.692, 21.85], [5.877, 2.43, 23.869], [0.227, 2.283, 18.396], [7.866, 7.654, 19.72], [3.019, 4.17, 21.86], [6.084, 4.375, 18.492], [1.772, 0.68, 23.448], [3.555, 3.548, 17.81], [3.645, 8.591, 17.831], [1.668, 9.656, 19.613], [4.185, 9.489, 20.221], [5.566, 9.523, 17.928], [0.624, 2.428, 23.87], [5.548, 4.175, 22.056], [5.851, 1.122, 14.793], [2.907, 3.944, 19.778], [4.442, 5.928, 22.338], [0.299, 4.175, 22.057], [5.887, 5.933, 23.86], [9.033, 4.47, 18.192], [1.976, 1.333, 17.696], [3.031, 7.68, 21.856], [5.546, 0.682, 22.056], [4.43, 2.429, 22.347], [4.042, 6.055, 17.38], [3.058, 0.789, 19.623], [3.973, 5.985, 20.025], [5.888, 9.426, 23.862], [8.72, 5.272, 15.612], [5.557, 7.679, 22.044], [2.174, 3.488, 15.519], [7.025, 0.68, 23.439], [9.426, 2.512, 20.168], [4.442, 9.429, 22.34], [9.432, 7.053, 15.913], [3.068, 2.431, 23.829], [2.961, 7.939, 19.688], [8.269, 4.169, 21.852], [7.867, 4.183, 19.766], [0.635, 5.931, 23.864], [1.112, 7.289, 19.198], [3.076, 9.431, 23.812], [4.241, 2.472, 20.232], [0.298, 0.682, 22.057], [3.017, 0.691, 21.861], [5.734, 2.571, 17.712], [7.098, 2.156, 19.207], [1.774, 4.175, 23.447], [8.319, 2.43, 23.82], [0.096, 7.778, 14.606], [0.309, 7.678, 22.047], [4.612, 0.801, 18.308], [8.282, 7.68, 21.847], [8.345, 0.654, 19.77], [2.269, 5.234, 16.696], [9.261, 7.395, 18.264], [0.634, 9.425, 23.863], [1.707, 2.363, 19.976], [1.338, 4.617, 18.61], [2.972, 2.296, 16.642], [2.695, 6.948, 15.369], [8.204, 8.761, 16.425], [7.594, 7.427, 14.464], [2.251, 9.349, 13.409], [6.832, 5.937, 20.156], [7.099, 8.768, 15.2], [10.372, 5.865, 18.656], [7.538, 10.082, 13.884], [6.411, 0.135, 16.483], [7.139, 2.852, 16.354], [8.675, 3.784, 16.478], [5.442, 8.367, 15.92], [4.543, 2.1, 15.936], [9.898, 0.468, 18.535], [2.212, 1.597, 13.664], [0.508, 6.089, 16.876], [3.97, 7.551, 16.41], [0.213, 8.948, 18.758], [5.412, 5.968, 18.831], [1.693, 7.751, 13.938], [7.032, 9.666, 19.354]]}, "structure_after_r2SCAN": {"cell_angstrom": [10.5, 10.5, 29.0], "elements": "O Si O O O O Si O O O Si O O O Si O O Si O Si O Si O O O Si O Si Si O Si Si O O O O Si O O O O O Si O O O O O Si Si Si Si O O O O O O O O Si O O Si Si Si O O Si O Si O Hf O O O Hf Hf Hf O O O Hf Hf O O O Hf Hf O O Hf O O O O Hf O O Hf Hf Hf O O O O O O Hf O Hf O O O O O Hf O Hf Hf O Hf O Hf O O O O O O Hf O Hf O O O O O Hf Hf O O O O Al O O O O O V Al O O O Al O O O O O Al V Al Al O", "tags": "1010111101100101101110101000101111011100001000010010101001000001011011002222222111221221121211111221122211222111212121212121212122112212121112111111111111111111111111", "positions_angstrom": [[6.356, 2.182, 13.136], [9.276, 6.598, 8.847], [1.148, 10.329, 10.229], [2.996, 5.014, 5.13], [8.583, 3.423, 12.944], [8.819, 8.482, 11.996], [9.778, 4.448, 12.594], [9.474, 1.381, 9.995], [1.563, 6.036, 6.861], [8.692, 6.374, 10.3], [0.17, 0.907, 10.953], [9.256, 2.443, 7.415], [2.486, 1.594, 8.854], [4.503, 0.119, 13.747], [8.118, 1.306, 7.304], [7.514, 0.184, 11.218], [4.162, 6.166, 11.925], [5.619, 5.34, 8.401], [3.339, 0.455, 11.373], [2.695, 0.293, 9.878], [0.495, 3.833, 13.508], [3.418, 9.474, 7.384], [3.019, 4.056, 12.974], [8.483, 7.932, 8.329], [0.544, 8.979, 16.954], [4.455, 5.193, 5.833], [5.246, 6.572, 5.471], [1.819, 4.564, 6.198], [3.074, 0.165, 12.98], [4.248, 5.209, 7.491], [1.941, 3.124, 13.723], [0.964, 3.69, 10.285], [1.719, 6.411, 12.576], [10.197, 4.349, 11.037], [0.328, 7.123, 8.794], [6.707, 7.01, 11.74], [8.472, 10.009, 12.347], [2.258, 4.636, 10.592], [0.644, 3.569, 8.702], [4.739, 2.2, 7.547], [10.146, 8.079, 6.419], [4.772, 8.794, 6.808], [8.344, 6.959, 11.759], [6.522, 4.073, 7.882], [7.016, 1.912, 6.27], [3.622, 9.763, 8.987], [6.17, 6.789, 7.929], [7.301, 2.799, 10.768], [5.922, 2.996, 6.791], [5.887, 7.631, 6.556], [7.868, 1.407, 10.202], [8.675, 8.676, 6.903], [9.908, 0.32, 12.294], [8.685, 10.321, 6.952], [1.097, 2.255, 11.107], [0.257, 4.085, 6.094], [2.465, 3.141, 6.719], [9.16, 5.945, 12.742], [2.119, 8.528, 7.237], [7.323, 1.287, 8.718], [10.026, 3.853, 7.548], [3.101, 0.407, 6.651], [5.366, 3.873, 5.531], [5.66, 5.809, 11.489], [0.922, 7.451, 7.3], [7.113, 3.277, 12.297], [6.245, 4.611, 12.38], [9.201, 5.213, 7.948], [2.754, 5.357, 11.989], [5.504, 5.3, 9.972], [3.167, 1.871, 7.399], [7.318, 8.254, 6.065], [9.736, 2.351, 22.08], [8.381, 9.355, 23.54], [3.13, 5.851, 23.55], [8.38, 5.85, 23.542], [9.748, 5.85, 22.073], [7.079, 4.098, 23.179], [9.748, 9.352, 22.071], [10.118, 2.674, 16.426], [6.192, 7.47, 18.248], [9.46, 9.147, 19.961], [1.834, 7.601, 23.18], [7.086, 7.602, 23.171], [9.515, 5.753, 19.994], [8.322, 0.615, 21.59], [5.931, 2.353, 23.608], [0.302, 2.161, 18.142], [7.93, 7.579, 19.476], [3.072, 4.093, 21.599], [6.143, 4.309, 18.254], [1.826, 0.603, 23.187], [3.603, 3.477, 17.587], [3.684, 8.542, 17.583], [1.728, 9.558, 19.375], [4.253, 9.399, 19.958], [5.612, 9.447, 17.732], [0.678, 2.351, 23.609], [5.601, 4.099, 21.795], [5.952, 1.067, 14.616], [2.954, 3.866, 19.533], [4.496, 5.851, 22.077], [0.352, 4.099, 21.797], [5.94, 5.856, 23.6], [9.069, 4.434, 17.941], [2.053, 1.238, 17.459], [3.085, 7.603, 21.596], [5.6, 0.605, 21.795], [4.484, 2.352, 22.086], [4.082, 6.01, 17.221], [3.119, 0.701, 19.377], [4.051, 5.9, 19.811], [5.942, 9.35, 23.601], [8.726, 5.216, 15.407], [5.611, 7.603, 21.783], [2.226, 3.431, 15.362], [7.079, 0.604, 23.179], [9.499, 2.427, 19.9], [4.496, 9.353, 22.079], [9.466, 6.991, 15.702], [3.122, 2.354, 23.568], [3.026, 7.844, 19.421], [8.323, 4.092, 21.591], [7.93, 4.11, 19.509], [0.689, 5.855, 23.604], [1.179, 7.21, 18.944], [3.13, 9.354, 23.551], [4.3, 2.398, 19.983], [0.352, 0.606, 21.796], [3.071, 0.615, 21.601], [5.781, 2.508, 17.497], [7.172, 2.084, 18.96], [1.828, 4.098, 23.186], [8.373, 2.353, 23.559], [0.151, 7.735, 14.435], [0.363, 7.602, 21.787], [4.679, 0.733, 18.094], [8.336, 7.603, 21.586], [8.402, 0.575, 19.511], [2.322, 5.174, 16.493], [9.341, 7.33, 18.02], [0.688, 9.348, 23.603], [1.768, 2.276, 19.73], [1.39, 4.563, 18.396], [3.04, 2.217, 16.415], [2.753, 6.853, 15.176], [8.286, 8.702, 16.25], [7.634, 7.413, 14.265], [2.324, 9.284, 13.31], [6.905, 5.86, 19.917], [7.148, 8.735, 15.051], [10.426, 5.79, 18.397], [7.594, 10.079, 13.781], [6.48, 0.027, 16.301], [7.194, 2.751, 16.134], [8.714, 3.716, 16.239], [5.504, 8.274, 15.727], [4.615, 2.022, 15.75], [9.951, 0.367, 18.282], [2.248, 1.526, 13.599], [0.545, 5.994, 16.632], [4.029, 7.473, 16.2], [0.282, 8.86, 18.506], [5.479, 5.893, 18.616], [1.741, 7.687, 13.778], [7.096, 9.584, 19.142]]}, "run_times": ["melt and quench of 2 cells with the learned potential PET-MAD, 64 runs (166 atoms): 2,394 to 5,449 s each on 4 vCPUs (AMD EPYC, Intel Xeon).", "r²SCAN relaxation, 128 runs (166 atoms): 111 to 646 s each on 16 vCPUs (AMD EPYC, Intel Xeon).", "HSE06 single point, 4 runs (166 atoms): 408 to 1,117 s each on 16 vCPUs (AMD EPYC, Intel Xeon)."]}